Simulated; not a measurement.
{"formula": "InAl3As4", "space_group": "P-43m", "property": "point defect", "of": {"defect": "As on Al's site"}, "method": {"name": "HSE06 supercell at one k-point, with the atoms relaxed from where r²SCAN left them after a search in PBEsol, and corrected for its size, with r²SCAN's changes of energy in a larger supercell of 96 atoms", "program": "VASP 6.6.1, with our DFT code for the band gap and the permittivities, and pydefect 0.10.1 for the correction", "known_error": "This sort of defect wasn't checked systematically, but donors' levels deeper than 0.1 eV were 0.3 eV from measured ones on average, and anion vacancies' 0.5 eV; those tests had no larger supercell and no relaxation in the hybrid."}, "notes": ["Only the nearest neighbours are listed, so longer bonds may be left out.", "The remaining notes are on the crystal's structure and ground state.", "The gap in r²SCAN is typically 20 to 30% too narrow, by our tests."], "caution": "Some of these results are doubtful; see the notes after them.", "structure": {"cell": {"a": 5.78}, "sites": [["In", "1a", 0, 0, 0], ["Al", "3c", 0, 0.5, 0.5], ["As", "4e", 0.2606, 0.2606, 0.2606]], "relaxed_in": "r²SCAN", "starting_structure": "an ordered model of a disordered alloy, made by putting other elements into a structure from the Materials Project or the Crystallography Open Database and relaxing it with the learned potential PET-OMat"}, "values": {"host_band_gap_eV": 2.18, "stable_charges": [2, 1, 0, -1], "transition_levels": [{"charges": "+2/+1", "above_valence_band_eV": 0.63, "below_conduction_band_eV": 1.55}, {"charges": "+1/0", "above_valence_band_eV": 1.03, "below_conduction_band_eV": 1.14}, {"charges": "0/-1", "above_valence_band_eV": 2.08, "below_conduction_band_eV": 0.1}], "capture_of_a_carrier": {"charge_before": 1, "captures": "electron", "zero_phonon_line_eV": 1.14, "relaxation_energy_eV": 0.16, "mean_phonon_energy_meV": 31, "huang_rhys_factor": 5.1, "classical_barrier_to_nonradiative_capture_eV": 1.56, "emission_peak_if_radiative_eV": 0.99, "emission_width_at_300_K_eV": 0.22}}, "ground_state": {"method": "r²SCAN", "program": "our DFT code", "energy_above_hull_meV_per_atom": 11, "magnetic_order": "none"}, "notes_on_the_results": {"notes": ["Charges from +2 to −2 were calculated, in a supercell of 48 atoms whose images lie 10.0 Å apart. There, at one mean-value k-point, away from Γ, VASP relaxed 15 defect structures with PBEsol, and then, with r²SCAN, the best at each charge that the defect held. A relaxation stops, often at its first step in the second functional, once it is predicted to gain under 4 meV more in the first or 8 meV in the second, and that gain is counted. One that runs out of steps may have up to 50 meV left. The size correction (after Kumagai and Oba) uses a static permittivity of 11.2.", "VASP then relaxed the perfect cell and five of the defect's structures in HSE06, on the same lattice. The perfect cell's atoms hardly moved. The valence-band top is the perfect cell's highest level, moved by r²SCAN's step from its k-point to the true top, and the gap of 2.2 eV is HSE06's by our DFT code.", "With r²SCAN, VASP also relaxed the states that are stable or nearly so in a larger supercell, of 96 atoms whose images lie 14.2 Å apart, and corrected them likewise. That changed their energies by 0.00 eV at +2, −0.02 eV at +1, −0.03 eV at 0, −0.06 eV at −1 and +0.02 eV at −2. HSE06 wasn't run in that cell, and its energies at those charges are given the same changes.", "As the Fermi level rises through the gap, the defect's charge goes from +2 to +1, then 0, then −1. (+2/+1) lies 0.63 eV above the valence-band top and 1.55 eV below the conduction-band bottom. (+1/0) lies 1.03 eV above the valence-band top and 1.14 eV below the conduction-band bottom. (0/−1) lies 2.08 eV above the valence-band top and 0.10 eV below the conduction-band bottom.", "Counting from the valence-band top, the study from r²SCAN's energies, in the same gap, has (+2/+1) at 0.49 eV; (+1/0) at 0.95 eV; (0/−1) at 2.04 eV; (−1/−2) at 2.15 eV.", "At a charge of +2, it has 4 As at 2.48 Å, where Al had 4 As at 2.47 Å. At a charge of +1, with one unpaired electron and 82% of the atoms' spin on five As, it has 4 As at 2.55 Å, where Al had 4 As at 2.47 Å. At a charge of 0, it has 4 As at 2.59 to 2.62 Å, where Al had 4 As at 2.47 Å. At a charge of −1, with one unpaired electron and 61% of the atoms' spin on two As, it has 3 As at 2.49 to 2.62 Å, where Al had 4 As at 2.47 Å (of which 1 As is now 3.38 Å away), and lies 1.1 Å off the site.", "The defect's own relaxation in HSE06 gained 0.01 eV at +2, 0.00 eV at +1, 0.00 eV at 0, 0.01 eV at −1 and 0.01 eV at −2.", "At a charge of +1 the defect can capture an electron from the conduction-band bottom, which frees 1.14 eV. The atoms then move, by 1.8 amu^½ Å in mass-weighted distance, and give 0.16 eV to phonons, so the emission peaks at 0.99 eV. Of that relaxation, 0.04 eV is the correction for the cell's size, mostly for the ions' polarisation beyond it. The motion and its forces are only those within the cell. By the forces that set off that motion, the phonons' mean energy is 31 meV, and so the Huang–Rhys factor is 5.1. That makes the band 0.16 eV wide at half its height in the cold, and 0.22 eV at 300 K. The two states' parabolas cross 1.6 eV up, which is the classical barrier to capture without light. Any error in HSE06's gap passes into these energies. Stiff modes rule the phonons' mean energy, so the Huang–Rhys factor is a lower bound. In our one test, HSE06 put the emission of C in GaN 0.6 eV too low.", "The level (0/−1) lies so near the conduction-band bottom that the charge −1 may not be stable."]}, "run_times": {"this_property": ["Our DFT code, r²SCAN single point (8 atoms, 54 k-points): 5 s on 4 vCPUs (AMD EPYC).", "Our DFT code, HSE06 single point (8 atoms, 54 k-points): 14 s on 16 vCPUs (AMD EPYC).", "Our DFT code, r²SCAN single point with band energies (8 atoms, 5×5×5 k-mesh, bands at 4 k-points): 5 s on 4 vCPUs (AMD EPYC).", "Our DFT code, r²SCAN DFPT Γ-point phonons, permittivity and Born charges with their ground state (8 atoms, 5×5×5 k-mesh, further k-points of its own for the field's response): 29 s on 16 vCPUs (AMD EPYC).", "pydefect, finite-size charge corrections, 23 runs: 2 to 3 s each on 4 vCPUs (AMD EPYC), summing to 54 s.", "Its runs, timed or not, include those on the perfect crystal, and the semilocal search for the defect's structures."]}}